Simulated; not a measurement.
{"formula": "InGaF4", "space_group": "Cmcm", "property": "shifts of the vibrations at Γ with pressure", "method": {"name": "harmonic modes at Γ, from force constants by perturbation theory in r²SCAN, in cells with 2% less and more volume, with the shape and atoms relaxed", "program": "The DFT code, with our own scripts for the modes and their slopes", "known_error": "In our tests on 14 insulators without moments, half of 62 measured slopes, all under 10 cm⁻¹ per GPa, were met within 0.4, and nine in ten within 1.1."}, "notes": ["A Grüneisen parameter is −d ln ν/d ln V, and a slope is that times the frequency over the bulk modulus, both at zero pressure and 0 K.", "Under 50 cm⁻¹ neither a Grüneisen parameter nor a slope counts as a value, since a small error in the forces can change them much.", "In our tests, two codes' Grüneisen parameters differed by up to 0.15 for lines above 170 cm⁻¹, and mostly by up to 0.4 for those from 90 to 150, and none under 90 was compared. For a line near 90 cm⁻¹ that pressure softens fast, they were −5.9 and −4.4.", "Polar modes are taken at their transverse frequencies.", "Wavevectors q are in the reciprocal axes of the conventional cell.", "The remaining notes are on the crystal's structure and ground state.", "The gap of a halide in r²SCAN is typically 25 to 35% too narrow, by our tests."], "caution": "Some of these results are doubtful; see the notes after them.", "structure": {"cell": {"a": 3.829, "b": 13.172, "c": 7.503}, "sites": [["In", "4c", 0, 0.2729, 0.25], ["Ga", "4a", 0, 0, 0], ["F", "4b", 0, 0.5, 0], ["F", "4c", 0, 0.0336, 0.25], ["F", "8f", 0, 0.1372, 0.5527]], "relaxed_in": "r²SCAN", "starting_structure": "a calculated one, made by putting other elements into a structure from the Materials Project or the Crystallography Open Database and relaxing it with the learned potential PET-OMat"}, "values": {"highest_mode_slope_cm-1_per_GPa": 5.1, "highest_mode_gruneisen_parameter": 0.34, "least_gruneisen_parameter_of_modes_from_50_cm-1": null, "modes": [{"frequency_cm-1": 29, "symmetry": "B3u", "allowed_in": "infrared", "gruneisen_parameter": null, "slope_cm-1_per_GPa": null, "kinetic_energy_and_motion": "In 56%, F 23%, Ga 21%"}, {"frequency_cm-1": 30, "symmetry": "B1u", "allowed_in": "infrared", "gruneisen_parameter": null, "slope_cm-1_per_GPa": null, "kinetic_energy_and_motion": "In 55%, F 25%, Ga 20%"}, {"frequency_cm-1": 31, "symmetry": "B1g", "allowed_in": "Raman", "gruneisen_parameter": null, "slope_cm-1_per_GPa": null, "kinetic_energy_and_motion": "In 100%"}, {"frequency_cm-1": 51, "symmetry": "Ag", "allowed_in": "Raman", "gruneisen_parameter": null, "slope_cm-1_per_GPa": null, "kinetic_energy_and_motion": "In 100%"}, {"frequency_cm-1": 76, "symmetry": "B2u", "allowed_in": "infrared", "gruneisen_parameter": 2.8, "slope_cm-1_per_GPa": 5.6, "kinetic_energy_and_motion": "In 53%, F 36%"}, {"frequency_cm-1": 83, "symmetry": "Au", "allowed_in": "neither Raman nor infrared", "gruneisen_parameter": 0.7, "slope_cm-1_per_GPa": 1.6, "kinetic_energy_and_motion": "Ga 52%, F 48%"}, {"frequency_cm-1": 90, "symmetry": "B3g", "allowed_in": "Raman", "gruneisen_parameter": 3.1, "slope_cm-1_per_GPa": 7.3, "kinetic_energy_and_motion": "In 99%"}, {"frequency_cm-1": 100, "symmetry": "B1u", "allowed_in": "infrared", "gruneisen_parameter": 0.8, "slope_cm-1_per_GPa": 2.0, "kinetic_energy_and_motion": "F 63%, Ga 37%"}, {"frequency_cm-1": 117, "symmetry": "Ag", "allowed_in": "Raman", "gruneisen_parameter": -0.4, "slope_cm-1_per_GPa": -1.1, "kinetic_energy_and_motion": "F 100%"}, {"frequency_cm-1": 152, "symmetry": "B1u", "allowed_in": "infrared", "gruneisen_parameter": -0.6, "slope_cm-1_per_GPa": -2.4, "kinetic_energy_and_motion": "F 97%"}, {"frequency_cm-1": 161, "symmetry": "B2u", "allowed_in": "infrared", "gruneisen_parameter": 0.1, "slope_cm-1_per_GPa": 0.4, "kinetic_energy_and_motion": "F 87%"}, {"frequency_cm-1": 161, "symmetry": "B3u", "allowed_in": "infrared", "gruneisen_parameter": 0.2, "slope_cm-1_per_GPa": 1.1, "kinetic_energy_and_motion": "F 98%"}, {"frequency_cm-1": 164, "symmetry": "B1g", "allowed_in": "Raman", "gruneisen_parameter": 0.0, "slope_cm-1_per_GPa": -0.1, "kinetic_energy_and_motion": "F 100%"}, {"frequency_cm-1": 182, "symmetry": "B3g", "allowed_in": "Raman", "gruneisen_parameter": 0.57, "slope_cm-1_per_GPa": 2.7, "kinetic_energy_and_motion": "F 100%"}, {"frequency_cm-1": 187, "symmetry": "B2g", "allowed_in": "Raman", "gruneisen_parameter": 0.5, "slope_cm-1_per_GPa": 2.5, "kinetic_energy_and_motion": "F 100%"}, {"frequency_cm-1": 192, "symmetry": "B1g", "allowed_in": "Raman", "gruneisen_parameter": -0.2, "slope_cm-1_per_GPa": -1.0, "kinetic_energy_and_motion": "F 100%"}, {"frequency_cm-1": 195, "symmetry": "B2u", "allowed_in": "infrared", "gruneisen_parameter": 0.36, "slope_cm-1_per_GPa": 1.8, "kinetic_energy_and_motion": "F 97%"}, {"frequency_cm-1": 195, "symmetry": "Au", "allowed_in": "neither Raman nor infrared", "gruneisen_parameter": 0.36, "slope_cm-1_per_GPa": 1.8, "kinetic_energy_and_motion": "F 61%, Ga 39%"}, {"frequency_cm-1": 196, "symmetry": "B1u", "allowed_in": "infrared", "gruneisen_parameter": -0.22, "slope_cm-1_per_GPa": -1.1, "kinetic_energy_and_motion": "F 57%, Ga 43%"}, {"frequency_cm-1": 210, "symmetry": "B3u", "allowed_in": "infrared", "gruneisen_parameter": 0.18, "slope_cm-1_per_GPa": 1.0, "kinetic_energy_and_motion": "F 58%, Ga 42%"}, {"frequency_cm-1": 239, "symmetry": "B2u", "allowed_in": "infrared", "gruneisen_parameter": -0.03, "slope_cm-1_per_GPa": -0.2, "kinetic_energy_and_motion": "F 75%, Ga 23%"}, {"frequency_cm-1": 248, "symmetry": "B1u", "allowed_in": "infrared", "gruneisen_parameter": -0.17, "slope_cm-1_per_GPa": -1.1, "kinetic_energy_and_motion": "F 67%, Ga 33%"}, {"frequency_cm-1": 283, "symmetry": "Ag", "allowed_in": "Raman", "gruneisen_parameter": -0.42, "slope_cm-1_per_GPa": -3.1, "kinetic_energy_and_motion": "F 100%"}, {"frequency_cm-1": 295, "symmetry": "B2u", "allowed_in": "infrared", "gruneisen_parameter": -0.13, "slope_cm-1_per_GPa": -1.0, "kinetic_energy_and_motion": "F 77%, Ga 22%"}, {"frequency_cm-1": 358, "symmetry": "B2u", "allowed_in": "infrared", "gruneisen_parameter": -0.02, "slope_cm-1_per_GPa": -0.1, "kinetic_energy_and_motion": "Ga 71%, F 29%"}, {"frequency_cm-1": 362, "symmetry": "B3g", "allowed_in": "Raman", "gruneisen_parameter": 0.72, "slope_cm-1_per_GPa": 6.8, "kinetic_energy_and_motion": "F 100%; stretches Ga–F"}, {"frequency_cm-1": 492, "symmetry": "Ag", "allowed_in": "Raman", "gruneisen_parameter": 0.32, "slope_cm-1_per_GPa": 4.1, "kinetic_energy_and_motion": "F 100%; stretches Ga–F"}, {"frequency_cm-1": 507, "symmetry": "B1u", "allowed_in": "infrared", "gruneisen_parameter": 0.45, "slope_cm-1_per_GPa": 5.9, "kinetic_energy_and_motion": "F 88%; stretches Ga–F"}, {"frequency_cm-1": 522, "symmetry": "B1u", "allowed_in": "infrared", "gruneisen_parameter": 0.6, "slope_cm-1_per_GPa": 8.1, "kinetic_energy_and_motion": "F 73%, Ga 27%; stretches Ga–F"}, {"frequency_cm-1": 529, "symmetry": "B2u", "allowed_in": "infrared", "gruneisen_parameter": 0.42, "slope_cm-1_per_GPa": 5.7, "kinetic_energy_and_motion": "F 71%, Ga 29%; stretches Ga–F"}, {"frequency_cm-1": 531, "symmetry": "Au", "allowed_in": "neither Raman nor infrared", "gruneisen_parameter": 1.01, "slope_cm-1_per_GPa": 13.9, "kinetic_energy_and_motion": "F 92%; stretches Ga–F"}, {"frequency_cm-1": 535, "symmetry": "B3u", "allowed_in": "infrared", "gruneisen_parameter": 0.98, "slope_cm-1_per_GPa": 13.6, "kinetic_energy_and_motion": "F 92%; stretches Ga–F"}, {"frequency_cm-1": 568, "symmetry": "B3g", "allowed_in": "Raman", "gruneisen_parameter": 0.34, "slope_cm-1_per_GPa": 5.1, "kinetic_energy_and_motion": "F 100%; stretches Ga–F"}], "bulk_modulus_GPa": 38, "percent_change_of_axes_for_1_percent_of_volume": {"a": 0.14, "b": 0.84, "c": 0.02}}, "ground_state": {"method": "r²SCAN", "program": "dft", "energy_above_hull_meV_per_atom": 29, "magnetic_order": "none"}, "notes_on_the_results": {"notes": ["The lines at 30 and 51 cm⁻¹ move too unevenly on the two sides to have a single slope. Squeezing and stretching give Grüneisen parameters of 4.77 and −3.22 at 30 cm⁻¹; 2.57 and −0.49 at 51 cm⁻¹. Any other figure for such a line is the mean of the two sides', and counts as no value.", "Its harmonic spectrum, by frozen waves, has a mode of 77i cm⁻¹ at q = (1/2, 0, 0), so the crystal may distort at 0 K, and all of this is for the undistorted structure.", "The remaining notes are on the crystal's structure and ground state.", "The crystal lies 29 meV per atom above another structure of this formula, one from OQMD in space group C2/c."]}, "run_times": {"this_property": ["r²SCAN relaxation in a fixed cell, 6 runs (12 atoms, 240 k-points): from 8 s (1 step) to 16 s (4 steps) on 16 vCPUs (AMD EPYC), summing to 76 s.", "r²SCAN DFPT Γ-point phonons with their ground state, 3 runs (12 atoms, 48 k-points): 10 to 13 s each on 16 vCPUs, summing to 36 s.", "Together these used 30 vCPU-minutes."]}}